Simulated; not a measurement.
{"material": "amorphous SiO₂/largely crystalline HfO₂ with an oxide layer of 75% Al and 25% W", "family": "dipole layers between amorphous silica and largely crystalline hafnia", "design": {"dopant": "W", "codopant": "Al", "share": 75}, "added_cations_1e14_per_cm2": {"Al": 5.44, "W": 1.81}, "method": "Learned potentials made this structure. NEP89 quenched the two films, and PET-MAD relaxed them, and then, with every mass set to 25 u, melted the middle of the stack at 5000 K, held it at 3200 K for 4.5 ps, cooled it to 1400 K in 9 ps and then to 100 K, and relaxed it. r²SCAN at 500 eV (PAW, Γ point, dipole correction) then relaxed it for up to 12 steps, towards 0.12 eV/Å. Atoms tagged 0 stayed where the potentials put them, and those tagged 2 moved as one body. The undoped stacks' and crystalline oxides' values were calculated beforehand in the DFT code, with the same PAW files. A threshold shift is the vacuum step of a blank, which is the same stack with a layer of HfO₂, less this stack's.", "check_against_measurements": "This method missed its check: for six elements, differences between mean shifts were 0.32 V off, where 0.25 was allowed and predicting no change gives 0.44. That supports a large change's direction, and not its size. The other quantities are unchecked. Measured with Al alone, in other stacks: +40 mV for each 10¹⁴/cm² (Suarez-Segovia et al., IEEE Electron Device Letters), and +0.12 V for 0.56 nm of its oxide (Zheng et al., IEEE Transactions on Electron Devices, 2022). No measured shift was compared for W.", "limits": "There is no silicon channel, gate metal or fixed charge, and the layer was put at the interface by hand. The potentials have no explicit long-range electrostatics. PET-MAD's energies favour large dipoles more than r²SCAN's do, so it probably exaggerates differences between layers. The slab's free faces can set its gap. The melt's height is fixed by an assumed volume for each oxide, which the added thickness mostly repeats.", "note": "This is one small glass. Its step scatters from glass to glass by 0.6 to 1.2 V, depending on the layer, so only the mean of many is a prediction. A state's shares are as the DFT code divides it among the atoms, and another division would give other shares.", "zero_of_the_shifts": "The blank only adds HfO₂ to HfO₂, which should shift nothing, yet its vacuum step lies 0.26 ± 0.05 V from that of the stack with no layer, for an unknown cause. So the zero of these shifts is unsure by about that much, and those from the blank were mostly more negative than the measured ones.", "threshold_shift_of_all_cells_V": {"mean": 0.065, "standard_error": 0.077, "cells": 125, "mean_from_the_stack_with_no_layer": 0.329}, "r2SCAN": {"vacuum_step_hafnia_less_silica_eV": -1.546, "slab_gap_eV": 3.364, "highest_filled_state_shares": {"O": 0.95, "Si": 0.0, "Hf": 0.05, "Al": 0.0, "W": 0.0}, "lowest_empty_state_shares": {"O": 0.4, "Si": 0.0, "Hf": 0.03, "Al": 0.02, "W": 0.55}, "threshold_shift_V": 0.084, "largest_force_left_eV_per_angstrom": 0.118, "dopants": {"Al": {"effective_coordination_number": 3.96, "oxygen_bond_angstrom": 1.766, "share_of_its_oxygens_on_Si": 0.57, "share_of_its_oxygens_on_Hf": 0.29}, "W": {"effective_coordination_number": 4.25, "oxygen_bond_angstrom": 1.808, "share_of_its_oxygens_on_Si": 0.11, "share_of_its_oxygens_on_Hf": 0.33}}, "Si_O_Si_bridges": 41, "oxygens_on_one_Si": 14, "O_O_bonds": 0}, "structure_from_the_learned_potentials": {"cell_angstrom": [10.5, 10.5, 29.0], "elements": "O Si O O O O O O O O O O O Si Si Si O O Si Si O O O O Si Si O Si Si O Si O Si O O O O Si O Si Si O O O Si O O O O O Si O O O O O O O Si O Si O Si O O Si Si Si Si O O O Hf O O Hf Hf O O O O O O O O O O O O Hf O O O Hf O Hf O O O O O O Hf O Hf O O Hf Hf Hf O O Hf O O O Hf Hf O O O O Hf O Hf Hf O Hf O Hf O Hf O O Hf Hf O O O Hf O O O Hf Al O O O Al O O O O Al O Al W O O W O O O Al O Al O", "tags": "01100111000100001100110111110001100100111000001010010110000111100011001111121122222111212221111211212221112211212222112211212122112221122211121211111111111111111111111", "positions_angstrom": [[9.02, 7.674, 6.116], [6.225, 9.304, 14.38], [0.41, 7.709, 10.233], [6.569, 7.898, 8.726], [5.704, 0.952, 7.768], [0.642, 5.647, 11.728], [4.964, 6.405, 12.973], [2.372, 1.585, 9.971], [7.184, 9.766, 6.178], [5.627, 4.313, 5.55], [6.888, 3.154, 7.435], [1.514, 0.74, 12.526], [9.786, 10.264, 6.076], [10.114, 6.482, 6.454], [3.222, 9.884, 6.396], [6.782, 3.162, 5.807], [10.45, 8.529, 12.799], [8.437, 1.222, 16.676], [4.653, 4.762, 6.816], [9.652, 3.538, 6.091], [5.523, 6.214, 10.341], [2.143, 9.467, 9.871], [3.261, 10.345, 7.948], [5.516, 2.694, 9.895], [4.423, 4.908, 13.236], [1.938, 7.874, 9.789], [4.964, 8.982, 11.304], [2.087, 6.105, 12.27], [9.175, 4.836, 8.713], [6.327, 1.685, 5.316], [5.993, 0.391, 6.244], [7.066, 10.081, 10.207], [3.433, 8.788, 15.263], [0.166, 2.249, 5.949], [3.303, 5.57, 6.392], [1.051, 3.056, 11.549], [5.41, 5.811, 7.782], [2.508, 6.942, 6.808], [3.666, 10.116, 16.249], [5.143, 2.495, 11.524], [7.715, 8.826, 9.424], [2.224, 7.022, 8.401], [3.272, 8.268, 6.316], [9.987, 6.098, 8.046], [8.67, 9.215, 6.607], [1.891, 0.118, 5.775], [8.476, 7.975, 10.625], [4.352, 3.371, 7.652], [5.861, 1.094, 11.916], [10.084, 5.055, 5.644], [0.534, 0.724, 6.479], [9.668, 4.253, 10.124], [1.067, 7.062, 6.097], [9.866, 10.163, 11.107], [5.445, 3.764, 12.556], [8.748, 9.251, 8.228], [8.274, 3.358, 5.235], [9.363, 3.619, 7.674], [5.638, 2.512, 8.241], [3.607, 2.246, 11.974], [6.161, 10.031, 11.564], [2.797, 7.164, 11.113], [10.482, 4.205, 11.477], [4.597, 10.316, 5.676], [0.81, 0.624, 8.108], [6.348, 6.304, 8.982], [2.124, 1.853, 11.562], [9.899, 8.552, 11.175], [2.168, 0.381, 8.998], [7.698, 5.417, 8.977], [6.915, 9.443, 12.915], [9.487, 3.963, 12.781], [3.81, 7.72, 18.458], [2.657, 4.182, 17.684], [7.562, 0.9, 19.482], [2.1, 0.802, 23.332], [2.161, 10.478, 19.657], [2.088, 9.034, 18.212], [3.849, 7.2, 23.764], [3.849, 10.008, 23.705], [7.348, 10.009, 23.712], [7.351, 1.951, 23.763], [3.85, 4.758, 23.71], [7.301, 3.555, 20.112], [7.395, 8.893, 20.03], [3.785, 6.232, 19.906], [9.09, 4.805, 21.756], [4.005, 1.036, 19.819], [9.099, 7.526, 21.949], [9.099, 0.804, 23.335], [5.598, 10.053, 21.751], [5.667, 3.718, 18.133], [3.807, 2.061, 16.173], [5.664, 10.364, 19.61], [0.069, 6.168, 19.212], [2.1, 6.052, 23.337], [8.733, 7.319, 17.364], [3.542, 7.443, 16.186], [9.089, 10.053, 21.751], [9.843, 9.75, 17.675], [7.348, 4.76, 23.718], [5.599, 4.804, 21.756], [5.601, 0.803, 23.336], [9.551, 0.563, 14.107], [5.555, 5.074, 19.649], [8.444, 3.6, 15.366], [3.85, 1.948, 23.762], [0.35, 3.389, 22.237], [0.425, 7.771, 18.02], [2.054, 5.03, 19.536], [2.097, 4.8, 21.754], [5.619, 1.207, 17.827], [3.852, 8.638, 22.234], [2.1, 2.274, 21.945], [5.6, 7.525, 21.951], [2.097, 10.049, 21.749], [2.424, 5.598, 16.031], [9.18, 4.784, 19.65], [0.348, 10.008, 23.702], [0.351, 7.2, 23.762], [3.892, 8.985, 20.094], [0.435, 3.809, 20.127], [0.35, 8.637, 22.233], [5.564, 9.0, 18.136], [7.35, 3.394, 22.24], [9.366, 10.316, 19.687], [7.351, 7.202, 23.765], [3.85, 3.389, 22.236], [0.78, 7.029, 16.06], [7.349, 2.533, 18.29], [0.352, 1.949, 23.762], [9.098, 6.055, 23.34], [5.602, 2.276, 21.951], [2.157, 6.517, 18.049], [7.102, 7.617, 18.484], [5.601, 6.054, 23.34], [9.1, 2.277, 21.948], [0.349, 4.759, 23.708], [6.986, 8.225, 15.321], [3.902, 2.567, 18.307], [3.775, 3.712, 20.04], [2.1, 7.523, 21.947], [5.49, 6.481, 18.116], [7.349, 8.643, 22.237], [5.058, 0.791, 16.204], [0.182, 8.759, 20.019], [6.224, 0.248, 15.11], [4.65, 8.877, 14.216], [10.494, 10.45, 12.71], [9.727, 8.868, 15.296], [0.388, 0.918, 19.935], [3.062, 4.841, 12.29], [1.975, 9.153, 14.699], [4.776, 7.269, 11.474], [3.824, 4.83, 14.776], [2.446, 0.944, 16.43], [9.584, 4.536, 14.531], [8.868, 3.723, 18.04], [2.268, 1.325, 18.11], [9.679, 0.23, 15.92], [1.829, 6.68, 13.753], [0.708, 4.406, 15.274], [9.034, 6.257, 14.609], [0.723, 7.949, 14.444], [0.768, 1.035, 15.993], [8.54, 7.607, 15.637], [7.437, 6.08, 19.709]]}, "structure_after_r2SCAN": {"cell_angstrom": [10.5, 10.5, 29.0], "elements": "O Si O O O O O O O O O O O Si Si Si O O Si Si O O O O Si Si O Si Si O Si O Si O O O O Si O Si Si O O O Si O O O O O Si O O O O O O O Si O Si O Si O O Si Si Si Si O O O Hf O O Hf Hf O O O O O O O O O O O O Hf O O O Hf O Hf O O O O O O Hf O Hf O O Hf Hf Hf O O Hf O O O Hf Hf O O O O Hf O Hf Hf O Hf O Hf O Hf O O Hf Hf O O O Hf O O O Hf Al O O O Al O O O O Al O Al W O O W O O O Al O Al O", "tags": "01100111000100001100110111110001100100111000001010010110000111100011001111121122222111212221111211212221112211212222112211212122112221122211121211111111111111111111111", "positions_angstrom": [[9.02, 7.674, 6.116], [6.659, 9.462, 14.247], [0.427, 7.714, 10.136], [6.569, 7.898, 8.726], [5.704, 0.952, 7.768], [0.785, 5.665, 11.615], [5.09, 6.494, 12.912], [2.501, 1.624, 9.889], [7.184, 9.766, 6.178], [5.627, 4.313, 5.55], [6.888, 3.154, 7.435], [1.624, 0.764, 12.369], [9.786, 10.264, 6.076], [10.114, 6.482, 6.454], [3.222, 9.884, 6.396], [6.782, 3.162, 5.807], [10.618, 8.635, 12.626], [8.9, 1.596, 16.427], [4.653, 4.762, 6.816], [9.652, 3.538, 6.091], [5.526, 6.226, 10.334], [2.157, 9.492, 9.888], [3.261, 10.345, 7.948], [5.576, 2.712, 9.878], [4.584, 4.979, 13.116], [1.967, 7.901, 9.757], [5.114, 9.058, 11.298], [2.232, 6.109, 12.143], [9.175, 4.836, 8.713], [6.327, 1.685, 5.316], [5.993, 0.391, 6.244], [7.114, 10.158, 10.095], [3.809, 8.982, 14.977], [0.166, 2.249, 5.949], [3.303, 5.57, 6.392], [1.172, 3.105, 11.455], [5.41, 5.811, 7.782], [2.508, 6.942, 6.808], [4.013, 10.368, 15.885], [5.253, 2.533, 11.497], [7.717, 8.837, 9.398], [2.224, 7.022, 8.401], [3.272, 8.268, 6.316], [9.987, 6.098, 8.046], [8.67, 9.215, 6.607], [1.891, 0.118, 5.775], [8.499, 8.019, 10.606], [4.352, 3.371, 7.652], [5.986, 1.148, 11.91], [10.084, 5.055, 5.644], [0.534, 0.724, 6.479], [9.696, 4.268, 10.119], [1.067, 7.062, 6.097], [9.915, 10.218, 10.925], [5.594, 3.815, 12.483], [8.748, 9.251, 8.228], [8.274, 3.358, 5.235], [9.363, 3.619, 7.674], [5.638, 2.512, 8.241], [3.718, 2.284, 11.949], [6.318, 10.11, 11.506], [2.879, 7.232, 11.044], [10.582, 4.236, 11.425], [4.597, 10.316, 5.676], [0.81, 0.624, 8.108], [6.348, 6.304, 8.982], [2.25, 1.91, 11.471], [9.952, 8.61, 11.056], [2.168, 0.381, 8.998], [7.698, 5.417, 8.977], [7.265, 9.548, 12.742], [9.627, 4.024, 12.757], [4.205, 7.997, 18.128], [2.976, 4.437, 17.396], [7.975, 1.258, 19.116], [2.521, 1.123, 22.98], [2.557, 10.776, 19.304], [2.486, 9.327, 17.864], [4.27, 7.522, 23.412], [4.27, 10.328, 23.353], [7.769, 10.33, 23.36], [7.772, 2.272, 23.411], [4.271, 5.079, 23.358], [7.71, 3.895, 19.75], [7.791, 9.231, 19.666], [4.205, 6.532, 19.574], [9.511, 5.126, 21.404], [4.4, 1.346, 19.471], [9.52, 7.847, 21.597], [9.52, 1.125, 22.983], [6.019, 10.374, 21.399], [6.061, 4.036, 17.77], [4.217, 2.31, 15.82], [6.075, 10.691, 19.249], [0.504, 6.51, 19.029], [2.521, 6.373, 22.985], [9.199, 7.564, 17.156], [3.87, 7.652, 15.917], [9.51, 10.374, 21.398], [10.195, 10.047, 17.377], [7.769, 5.081, 23.366], [6.02, 5.125, 21.403], [6.022, 1.124, 22.984], [9.7, 0.794, 13.854], [5.972, 5.383, 19.294], [8.412, 3.966, 15.322], [4.27, 2.27, 23.41], [0.772, 3.71, 21.885], [0.815, 8.072, 17.797], [2.442, 5.315, 19.24], [2.518, 5.121, 21.402], [6.014, 1.517, 17.496], [4.273, 8.959, 21.882], [2.522, 2.595, 21.593], [6.021, 7.846, 21.599], [2.518, 10.37, 21.397], [2.641, 5.83, 15.799], [9.576, 5.138, 19.324], [0.768, 10.329, 23.35], [0.772, 7.522, 23.41], [4.299, 9.296, 19.746], [0.829, 4.117, 19.794], [0.771, 8.958, 21.88], [5.939, 9.329, 17.779], [7.771, 3.715, 21.887], [9.759, 10.692, 19.36], [7.772, 7.523, 23.413], [4.272, 3.71, 21.884], [1.068, 7.293, 15.834], [7.773, 2.896, 17.896], [0.772, 2.27, 23.409], [9.519, 6.376, 22.988], [6.023, 2.597, 21.598], [2.518, 6.8, 17.776], [7.488, 7.95, 18.126], [6.022, 6.374, 22.988], [9.521, 2.598, 21.596], [0.77, 5.08, 23.356], [7.433, 8.435, 15.236], [4.296, 2.864, 17.963], [4.198, 4.011, 19.697], [2.521, 7.844, 21.595], [5.897, 6.792, 17.774], [7.77, 8.964, 21.884], [5.443, 1.026, 15.901], [0.618, 9.128, 19.693], [6.685, 0.424, 14.925], [5.113, 9.014, 14.046], [10.577, 10.547, 12.496], [10.134, 9.142, 15.042], [0.803, 1.258, 19.578], [3.245, 4.884, 12.137], [2.4, 9.242, 14.281], [4.866, 7.362, 11.433], [3.988, 4.91, 14.636], [2.837, 1.229, 16.069], [9.694, 4.712, 14.464], [9.318, 4.075, 17.722], [2.662, 1.604, 17.742], [10.037, 0.504, 15.639], [2.009, 6.695, 13.622], [0.801, 4.575, 15.221], [9.349, 6.481, 14.37], [1.059, 8.134, 14.197], [1.174, 1.211, 15.561], [9.022, 7.84, 15.439], [7.83, 6.43, 19.373]]}, "run_times": ["melt and quench of 2 cells with the learned potential PET-MAD, 64 runs (167 atoms): 2,477 to 5,431 s each on 4 vCPUs (AMD EPYC, Intel Xeon).", "r²SCAN relaxation, 128 runs (167 atoms): 90 to 1,024 s each on 16 vCPUs (AMD EPYC, Intel Xeon).", "HSE06 single point, 4 runs (167 atoms): 403 to 511 s each on 16 vCPUs (AMD EPYC)."]}